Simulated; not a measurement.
{"formula": "Ta6NbGa", "space_group": "Pm-3", "property": "orbital make-up of the electronic states", "method": {"name": "r²SCAN, with Löwdin's projections of the states", "program": "our DFT code", "known_error": "In our tests on 61 crystals, our DFT code and VASP agreed within 0.05 eV on a centre and 1 point on a share nine times in ten, but another choice of orbitals often changes a share by 10 to 60% of itself, and typically moves a centre by 0.1 eV, or by 0.3 for an early metal's d and 0.7 for a metal's p."}, "notes": ["Our DFT code projects the states on free atoms' orbitals, made orthogonal by Löwdin's method, and our own script averages over energy, so counts and shares are approximate.", "A shell's centre is the mean energy of the middle 80% of its filled states, over all its element's atoms, and its marks are the means around their 10% and 90% points. Its count includes its share of the bonds, so a formally empty shell has one too.", "Energies are from the Fermi level, and states are counted down to −17 eV. A shell may have gaps between its marks, so its centre is a mean and needn't be a level. Weight in a distant band can pull a mark far out, and the centre too.", "Densities of states are of both spins, and are converged to about 5%, except beside narrow peaks and in dips. Those at the Fermi level are averaged over about 0.1 eV, so beside a steep edge they take in its tail.", "The rest of the states lies in shells that aren't named, such as most elements' outer s, or in no orbital, as between the atoms. Most metals' empty p shells aren't projected on, so their neighbours' counts and shares take in part of that weight.", "These states are calculated without spin–orbit coupling, which would split Ta 5d."], "values": {"filled_shells": {"Ta 5d": {"electrons_per_atom": 4.0, "centre_eV": -1.9, "lower_mark_eV": -4.1, "upper_mark_eV": -0.4}, "Nb 4d": {"electrons_per_atom": 4.2, "centre_eV": -1.99, "lower_mark_eV": -3.9, "upper_mark_eV": -0.4}, "Ga 4s": {"electrons_per_atom": 1.1, "centre_eV": -7.21, "lower_mark_eV": -8.4, "upper_mark_eV": -3.5}, "Ga 4p": {"electrons_per_atom": 2.6, "centre_eV": -2.97, "lower_mark_eV": -5.4, "upper_mark_eV": -1.0}}, "states_at_the_fermi_level_per_eV_per_atom": 0.66, "mean_states_per_eV_per_atom_in_ranges_from_the_fermi_level": {"−1.5 to 0 eV": 1.07, "−0.3 to 0 eV": 0.9, "0 to 0.3 eV": 0.72, "0 to 1.5 eV": 0.64}, "shares_at_the_fermi_level_percent": {"Ta 5d": 75, "Nb 4d": 12, "Ga 4p": 2, "the rest": 12}, "states_at_the_fermi_level_per_eV_per_atom_of_its_element": {"Ta 5d": 0.66, "Nb 4d": 0.62, "Ga 4s": 0.015, "Ga 4p": 0.096}}, "structure": {"cell": {"a": 5.219}, "sites": [["Ta", "6f", 0.248, 0, 0.5], ["Nb", "1a", 0, 0, 0], ["Ga", "1b", 0.5, 0.5, 0.5]], "relaxed_in": "r²SCAN", "starting_structure": "a calculated one from the Alexandria database"}, "ground_state": {"method": "r²SCAN", "program": "our DFT code", "energy_above_hull_meV_per_atom": 68, "magnetic_order": "none"}, "notes_on_the_results": {"notes": ["Within 1.5 eV of the Fermi level the density of states, per eV and atom and averaged over about 0.1 eV, is highest (1.30) at −0.90 eV. It stays above half of that from −2.33 to +0.28 eV, which reaches beyond those 1.5 eV. Within 1.5 eV of the Fermi level it is lowest (0.45) at +1.40 eV."]}, "run_times": {"this_property": ["Our DFT code, r²SCAN single point with density of states (8 atoms, 7×7×7 k-mesh, 13×13×13 k-mesh for the density of states): 28 s on 4 vCPUs (AMD EPYC)."]}}